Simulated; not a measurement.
{"material": "amorphous Ti₀.₆Sr₀.₄O₁.₆ on Si", "family": "amorphous insulators on silicon, germanium and other cubic channels", "design": {"channel": "Si", "host": "Ti", "guest": "Sr", "share": 0.4, "nitrogen": 0}, "what": "one periodic stack of amorphous Ti₀.₆Sr₀.₄O₁.₆ and Si(001), with two interfaces", "formula": "Sr18Ti27O88Si88", "method": "A stack is periodic, with two abrupt interfaces on Si(001), and has no native oxide, interlayer, hydrogen or fixed charge. The insulator has just enough extra anions to take the electrons of the faces' cut bonds. The insulator was melted and quenched between the faces by the learned potential PET-MAD, with every mass set to 25 u, under restraints that keep the channel whole, its back bonds free of anions, the anions apart and the film unpolarised. Then r²SCAN relaxed it for up to about eight steps at one k-point, with the channel's inner planes held, and lined up the two sides by the potentials at their atoms. The insulator's edges are medians over 6 cells of the glass alone, which PET-MAD quenched and r²SCAN relaxed. They are from PBE0 with 1/ε∞ of exact exchange, in one snapshot of PET-MAD's zero-point and 300 K vibrations. The channel's edges are HSE06's at r²SCAN's lattice, with the valence edge raised as spin–orbit coupling raises r²SCAN's. The code is our DFT code, but for the channel's lattice and spin–orbit shift and the glass's ε∞, which are VASP's.", "check_against_measurements": {"summary": "This method failed its check, against internal photoemission from one group on 12 channels and photoemission from seven groups on silicon. Between channels, a change in the insulator's conduction edge over the channel's valence edge was 0.68 eV off (root mean square), where 0.5 was allowed and predicting no change gives 0.70. A change of insulator was 0.69 eV off for electrons, against 0.64, and 0.87 for holes, against 0.92. Without silica, both were about twice as far off as predicting no change. Against internal photoemission, the conduction edges of insulators other than silica lay 0.5 eV too low on silicon, on average, and 0.5 eV too high on germanium. Barriers for holes were 0.7 eV too high on average, and Al₂O₃'s and HfO₂'s on silicon 0.9 to 2.3 eV too high. Nine of the alloy channels weren't compared, SiGe among them. The channel's gap, which the barrier for electrons subtracts, is unchecked, as are the density, the permittivity and the bonds.", "properties": {}}, "caveats": ["The potential feels no long-range field, and it sets where the ions near the interface end up, and so the interface's dipole. Melting eight pairs again in r²SCAN moved their mean barriers by up to 0.7 eV, and the standard errors leave that out.", "A stack has a gap if r²SCAN gives it over 0.3 eV at its one k-point. The others are averaged in, and the mean is unsound if they are the majority.", "By our own rule, a cell is partly crystallised if its cations' strongest Bragg peak is over half a perfect crystal's. Glassy ones have 0.15 to 0.4 of it, and some lie between.", "The hybrid's gaps of these glasses can miss those of real films by about 2 eV either way. Silica's is 9.9 eV against a measured 8.9 (Afanas'ev and Stesmans, 2000)."], "against_photoemission": "This very pair wasn't compared. In the check's TiO₂ on Si, the barrier for holes is 1.13 eV above one group's measured value. This design may miss by another amount.", "this_stack": {"electron_barrier_ev": 1.11, "hole_barrier_ev": 3.389, "r2scan_gap_at_one_k_point_ev": 0.34}, "mean_of_all_stacks": {"electron_barrier_ev": 0.91, "hole_barrier_ev": 3.591, "percent_with_a_gap": 90.0}, "partly_crystallised": false, "strongest_bragg_peak_of_the_cations": 0.181, "mean_atom_of_the_channel_faces": {"bonds_to_insulator_anions": 2.0, "bonds_to_insulator_cations": 0.0, "bonds_along_the_face": 0.0, "share_with_under_four_bonds": 0.0}, "largest_force_left_ev_angstrom": 0.114, "quench_ps": 13.8, "structure_from_learned_potential": {"lattice_angstrom": [[10.88, 0.0, 0.0], [0.0, 10.88, 0.0], [0.0, 0.0, 32.944]], "sites_fractional": [["Si", 0.9783, 0.9834, 0.4141], ["Si", 0.2757, 0.2872, 0.4181], ["Si", 0.0247, 0.5265, 0.4165], ["Si", 0.2206, 0.7438, 0.4097], ["Si", 0.5228, 0.0385, 0.4166], ["Si", 0.7365, 0.2374, 0.4127], ["Si", 0.4915, 0.4873, 0.4163], ["Si", 0.7722, 0.7762, 0.4152], ["Si", 0.1279, 0.38, 0.3745], ["Si", 0.3755, 0.1366, 0.3748], ["Si", 0.1162, 0.8816, 0.3691], ["Si", 0.3769, 0.6299, 0.3741], ["Si", 0.6256, 0.3782, 0.3724], ["Si", 0.8735, 0.1248, 0.3718], ["Si", 0.6257, 0.8849, 0.3746], ["Si", 0.8746, 0.6271, 0.3747], ["Si", 0.0025, 0.2522, 0.3322], ["Si", 0.2526, 0.0055, 0.3319], ["Si", 0.9969, 0.7486, 0.3299], ["Si", 0.2524, 0.503, 0.3314], ["Si", 0.5007, 0.2531, 0.3307], ["Si", 0.7502, 0.0012, 0.3302], ["Si", 0.5027, 0.7541, 0.3323], ["Si", 0.7517, 0.5025, 0.3317], ["Si", 0.125, 0.125, 0.289], ["Si", 0.375, 0.375, 0.289], ["Si", 0.125, 0.625, 0.289], ["Si", 0.375, 0.875, 0.289], ["Si", 0.625, 0.125, 0.289], ["Si", 0.875, 0.375, 0.289], ["Si", 0.625, 0.625, 0.289], ["Si", 0.875, 0.875, 0.289], ["Si", 0.0, 0.0, 0.2477], ["Si", 0.25, 0.25, 0.2477], ["Si", 0.0, 0.5, 0.2477], ["Si", 0.25, 0.75, 0.2477], ["Si", 0.5, 0.0, 0.2477], ["Si", 0.75, 0.25, 0.2477], ["Si", 0.5, 0.5, 0.2477], ["Si", 0.75, 0.75, 0.2477], ["Si", 0.125, 0.375, 0.2064], ["Si", 0.375, 0.125, 0.2064], ["Si", 0.125, 0.875, 0.2064], ["Si", 0.375, 0.625, 0.2064], ["Si", 0.625, 0.375, 0.2064], ["Si", 0.875, 0.125, 0.2064], ["Si", 0.625, 0.875, 0.2064], ["Si", 0.875, 0.625, 0.2064], ["Si", 0.0, 0.25, 0.1651], ["Si", 0.25, 0.0, 0.1651], ["Si", 0.0, 0.75, 0.1651], ["Si", 0.25, 0.5, 0.1651], ["Si", 0.5, 0.25, 0.1651], ["Si", 0.75, 0.0, 0.1651], ["Si", 0.5, 0.75, 0.1651], ["Si", 0.75, 0.5, 0.1651], ["Si", 0.125, 0.125, 0.1238], ["Si", 0.375, 0.375, 0.1238], ["Si", 0.125, 0.625, 0.1238], ["Si", 0.375, 0.875, 0.1238], ["Si", 0.625, 0.125, 0.1238], ["Si", 0.875, 0.375, 0.1238], ["Si", 0.625, 0.625, 0.1238], ["Si", 0.875, 0.875, 0.1238], ["Si", 0.9987, 0.9976, 0.0818], ["Si", 0.2493, 0.2542, 0.0823], ["Si", 0.0025, 0.4943, 0.0819], ["Si", 0.2537, 0.7481, 0.0819], ["Si", 0.497, 0.0013, 0.0834], ["Si", 0.7539, 0.2496, 0.0821], ["Si", 0.4954, 0.5009, 0.0819], ["Si", 0.7521, 0.7515, 0.0828], ["Si", 0.1264, 0.3721, 0.0379], ["Si", 0.3745, 0.1285, 0.0425], ["Si", 0.1283, 0.8731, 0.0415], ["Si", 0.3711, 0.6217, 0.0377], ["Si", 0.6251, 0.3756, 0.0428], ["Si", 0.8778, 0.1246, 0.0393], ["Si", 0.6232, 0.8778, 0.0432], ["Si", 0.8777, 0.6225, 0.0426], ["Si", 0.0234, 0.2247, 0.9963], ["Si", 0.2343, 0.0202, 0.0022], ["Si", 0.0215, 0.7263, 0.0024], ["Si", 0.2258, 0.5167, 0.994], ["Si", 0.5176, 0.2355, 0.0023], ["Si", 0.7214, 0.0243, 0.0019], ["Si", 0.5221, 0.7342, 0.0024], ["Si", 0.7292, 0.521, 0.0034], ["O", 0.9342, 0.4224, 0.8181], ["O", 0.6259, 0.136, 0.9867], ["Sr", 0.0841, 0.7828, 0.6299], ["O", 0.7666, 0.5287, 0.7391], ["Sr", 0.9934, 0.2447, 0.4843], ["Sr", 0.6997, 0.1773, 0.9095], ["O", 0.3396, 0.0628, 0.8241], ["O", 0.5498, 0.0768, 0.8672], ["O", 0.4966, 0.3828, 0.7309], ["O", 0.4885, 0.9343, 0.6528], ["Ti", 0.6074, 0.5196, 0.7282], ["Ti", 0.4187, 0.1891, 0.8541], ["O", 0.577, 0.6893, 0.5281], ["Ti", 0.3569, 0.8501, 0.9249], ["Ti", 0.5713, 0.9143, 0.8486], ["O", 0.4676, 0.83, 0.8809], ["Ti", 0.1029, 0.4409, 0.8218], ["Ti", 0.8433, 0.8529, 0.9284], ["O", 0.5105, 0.5265, 0.9291], ["Sr", 0.4076, 0.6641, 0.7962], ["O", 0.3155, 0.2507, 0.8929], ["Ti", 0.4891, 0.5378, 0.5538], ["Ti", 0.978, 0.2938, 0.589], ["O", 0.8651, 0.0577, 0.8097], ["Ti", 0.2359, 0.9363, 0.8346], ["Ti", 0.1033, 0.7198, 0.7935], ["O", 0.7533, 0.717, 0.9186], ["O", 0.6279, 0.1419, 0.4305], ["O", 0.4154, 0.19, 0.6876], ["Sr", 0.2431, 0.0146, 0.4824], ["Sr", 0.66, 0.2487, 0.5104], ["O", 0.3055, 0.9652, 0.964], ["O", 0.1475, 0.9263, 0.5739], ["O", 0.1787, 0.5629, 0.7905], ["O", 0.5661, 0.2692, 0.6276], ["O", 0.8343, 0.6076, 0.525], ["O", 0.8455, 0.2684, 0.5566], ["Ti", 0.4932, 0.3459, 0.6754], ["Sr", 0.716, 0.4307, 0.6057], ["O", 0.1113, 0.615, 0.9861], ["O", 0.5252, 0.5824, 0.6021], ["O", 0.5376, 0.3205, 0.8826], ["Sr", 0.9563, 0.5187, 0.696], ["O", 0.2297, 0.7411, 0.8428], ["Ti", 0.3694, 0.0417, 0.6662], ["O", 0.993, 0.6786, 0.7531], ["O", 0.1332, 0.5642, 0.6463], ["O", 0.1331, 0.3504, 0.6951], ["O", 0.1283, 0.1172, 0.9845], ["O", 0.482, 0.7978, 0.9608], ["O", 0.3629, 0.4337, 0.6575], ["O", 0.9705, 0.7788, 0.8252], ["O", 0.633, 0.6338, 0.9923], ["O", 0.2618, 0.8124, 0.4498], ["O", 0.1932, 0.0117, 0.6676], ["Ti", 0.9912, 0.5622, 0.5171], ["Ti", 0.8992, 0.9276, 0.8418], ["Sr", 0.305, 0.2715, 0.7537], ["O", 0.3505, 0.8544, 0.5258], ["Ti", 0.2387, 0.6173, 0.8823], ["O", 0.3386, 0.1029, 0.6072], ["Ti", 0.6823, 0.6019, 0.4988], ["O", 0.9751, 0.2687, 0.9528], ["Sr", 0.0248, 0.1647, 0.6822], ["O", 0.7627, 0.475, 0.9566], ["O", 0.1568, 0.1592, 0.5376], ["O", 0.8964, 0.2307, 0.8698], ["O", 0.9988, 0.4876, 0.464], ["O", 0.2709, 0.4612, 0.9506], ["O", 0.2189, 0.2482, 0.4613], ["Sr", 0.1051, 0.1338, 0.8997], ["O", 0.1697, 0.3002, 0.8179], ["O", 0.0838, 0.0127, 0.8283], ["Ti", 0.2546, 0.7417, 0.549], ["O", 0.8771, 0.8778, 0.4275], ["O", 0.4652, 0.2964, 0.9614], ["O", 0.4366, 0.358, 0.5591], ["O", 0.7412, 0.8824, 0.858], ["O", 0.1947, 0.7764, 0.6965], ["Sr", 0.7928, 0.6294, 0.8028], ["O", 0.5554, 0.5417, 0.457], ["Ti", 0.1625, 0.0825, 0.5855], ["O", 0.0359, 0.0459, 0.4534], ["Ti", 0.1933, 0.4137, 0.6481], ["O", 0.385, 0.3873, 0.4307], ["O", 0.7716, 0.8168, 0.7516], ["O", 0.5298, 0.8599, 0.8004], ["Ti", 0.8697, 0.255, 0.8162], ["O", 0.2624, 0.7166, 0.9268], ["O", 0.9019, 0.7463, 0.6752], ["Sr", 0.4672, 0.771, 0.4674], ["O", 0.9534, 0.7949, 0.9646], ["O", 0.6208, 0.4664, 0.6738], ["O", 0.1644, 0.3202, 0.6031], ["O", 0.9173, 0.3652, 0.6337], ["O", 0.9968, 0.9578, 0.7306], ["O", 0.1983, 0.8484, 0.7775], ["Ti", 0.4049, 0.393, 0.9184], ["O", 0.2445, 0.9481, 0.8883], ["Sr", 0.9241, 0.4303, 0.9054], ["Ti", 0.2028, 0.9216, 0.7189], ["O", 0.6371, 0.4634, 0.5313], ["O", 0.5468, 0.1153, 0.5575], ["O", 0.4521, 0.2966, 0.8125], ["O", 0.5147, 0.6612, 0.7261], ["Ti", 0.5858, 0.3915, 0.8307], ["O", 0.1709, 0.0972, 0.7492], ["O", 0.364, 0.9599, 0.7196], ["O", 0.4654, 0.9909, 0.4581], ["O", 0.7971, 0.2892, 0.4538], ["Ti", 0.4621, 0.2146, 0.5883], ["O", 0.7161, 0.7224, 0.4572], ["O", 0.1022, 0.5177, 0.8743], ["O", 0.3013, 0.7519, 0.6001], ["O", 0.0261, 0.4243, 0.5446], ["O", 0.337, 0.5909, 0.5337], ["O", 0.0139, 0.1321, 0.6096], ["Ti", 0.0302, 0.0713, 0.7743], ["O", 0.9579, 0.2189, 0.7656], ["O", 0.1275, 0.633, 0.4229], ["O", 0.7105, 0.4993, 0.8723], ["O", 0.5813, 0.527, 0.7992], ["O", 0.0923, 0.6804, 0.5365], ["O", 0.7095, 0.2919, 0.8141], ["Sr", 0.3795, 0.6616, 0.6612], ["Ti", 0.6641, 0.5702, 0.9189], ["Sr", 0.5732, 0.8784, 0.7267], ["O", 0.9436, 0.9502, 0.8956], ["Sr", 0.4896, 0.8999, 0.5796], ["O", 0.7603, 0.974, 0.9564], ["Ti", 0.91, 0.8054, 0.7249], ["Sr", 0.241, 0.3732, 0.5278], ["O", 0.359, 0.5177, 0.8689]]}, "structure_after_r2scan": {"lattice_angstrom": [[10.88, 0.0, 0.0], [0.0, 10.88, 0.0], [0.0, 0.0, 32.944]], "sites_fractional": [["Si", 0.9796, 0.9785, 0.4123], ["Si", 0.276, 0.282, 0.4163], ["Si", 0.0267, 0.5251, 0.4135], ["Si", 0.2239, 0.7388, 0.4072], ["Si", 0.5218, 0.0349, 0.4153], ["Si", 0.7368, 0.2336, 0.4115], ["Si", 0.4906, 0.4822, 0.4138], ["Si", 0.7727, 0.7732, 0.4135], ["Si", 0.1282, 0.3767, 0.3735], ["Si", 0.3751, 0.1326, 0.3739], ["Si", 0.1177, 0.8779, 0.368], ["Si", 0.3784, 0.6259, 0.3725], ["Si", 0.627, 0.3752, 0.3715], ["Si", 0.875, 0.1225, 0.3713], ["Si", 0.6249, 0.8818, 0.3741], ["Si", 0.8745, 0.625, 0.3736], ["Si", 0.0018, 0.2507, 0.3314], ["Si", 0.252, 0.0039, 0.331], ["Si", 0.9963, 0.7473, 0.3291], ["Si", 0.2518, 0.501, 0.3306], ["Si", 0.5002, 0.2512, 0.3302], ["Si", 0.7495, 0.0, 0.3299], ["Si", 0.5026, 0.7528, 0.3315], ["Si", 0.7511, 0.5012, 0.3309], ["Si", 0.125, 0.125, 0.289], ["Si", 0.375, 0.375, 0.289], ["Si", 0.125, 0.625, 0.289], ["Si", 0.375, 0.875, 0.289], ["Si", 0.625, 0.125, 0.289], ["Si", 0.875, 0.375, 0.289], ["Si", 0.625, 0.625, 0.289], ["Si", 0.875, 0.875, 0.289], ["Si", 0.0, 0.0, 0.2477], ["Si", 0.25, 0.25, 0.2477], ["Si", 0.0, 0.5, 0.2477], ["Si", 0.25, 0.75, 0.2477], ["Si", 0.5, 0.0, 0.2477], ["Si", 0.75, 0.25, 0.2477], ["Si", 0.5, 0.5, 0.2477], ["Si", 0.75, 0.75, 0.2477], ["Si", 0.125, 0.375, 0.2064], ["Si", 0.375, 0.125, 0.2064], ["Si", 0.125, 0.875, 0.2064], ["Si", 0.375, 0.625, 0.2064], ["Si", 0.625, 0.375, 0.2064], ["Si", 0.875, 0.125, 0.2064], ["Si", 0.625, 0.875, 0.2064], ["Si", 0.875, 0.625, 0.2064], ["Si", 0.0, 0.25, 0.1651], ["Si", 0.25, 0.0, 0.1651], ["Si", 0.0, 0.75, 0.1651], ["Si", 0.25, 0.5, 0.1651], ["Si", 0.5, 0.25, 0.1651], ["Si", 0.75, 0.0, 0.1651], ["Si", 0.5, 0.75, 0.1651], ["Si", 0.75, 0.5, 0.1651], ["Si", 0.125, 0.125, 0.1238], ["Si", 0.375, 0.375, 0.1238], ["Si", 0.125, 0.625, 0.1238], ["Si", 0.375, 0.875, 0.1238], ["Si", 0.625, 0.125, 0.1238], ["Si", 0.875, 0.375, 0.1238], ["Si", 0.625, 0.625, 0.1238], ["Si", 0.875, 0.875, 0.1238], ["Si", 0.9985, 0.997, 0.0814], ["Si", 0.25, 0.2528, 0.0818], ["Si", 0.0035, 0.4941, 0.0818], ["Si", 0.2532, 0.7473, 0.0815], ["Si", 0.4988, 0.9994, 0.0836], ["Si", 0.7527, 0.2495, 0.0821], ["Si", 0.4948, 0.5003, 0.0816], ["Si", 0.7526, 0.7511, 0.0832], ["Si", 0.1267, 0.3721, 0.0369], ["Si", 0.3748, 0.1231, 0.0423], ["Si", 0.1259, 0.8697, 0.0405], ["Si", 0.3699, 0.6199, 0.0366], ["Si", 0.6234, 0.3742, 0.0421], ["Si", 0.8737, 0.1231, 0.039], ["Si", 0.625, 0.8765, 0.043], ["Si", 0.8764, 0.6216, 0.0429], ["Si", 0.0199, 0.2234, 0.9974], ["Si", 0.2328, 0.0166, 0.0018], ["Si", 0.017, 0.7234, 0.0015], ["Si", 0.2228, 0.5181, 0.9921], ["Si", 0.5151, 0.2324, 0.0023], ["Si", 0.7179, 0.024, 0.0005], ["Si", 0.5231, 0.7331, 0.0029], ["Si", 0.728, 0.5214, 0.0035], ["O", 0.9399, 0.4125, 0.8153], ["O", 0.6219, 0.1346, 0.984], ["Sr", 0.098, 0.7715, 0.6315], ["O", 0.7709, 0.5069, 0.7384], ["Sr", 0.9958, 0.2361, 0.4815], ["Sr", 0.7084, 0.1579, 0.9051], ["O", 0.3389, 0.0696, 0.8171], ["O", 0.5416, 0.0634, 0.8664], ["O", 0.5078, 0.3568, 0.7306], ["O", 0.4836, 0.9082, 0.6521], ["Ti", 0.6102, 0.499, 0.7288], ["Ti", 0.4172, 0.1839, 0.8548], ["O", 0.5782, 0.6742, 0.5264], ["Ti", 0.3601, 0.8498, 0.9249], ["Ti", 0.5766, 0.9017, 0.8515], ["O", 0.4797, 0.8125, 0.8834], ["Ti", 0.1091, 0.4311, 0.8209], ["Ti", 0.8374, 0.8483, 0.9266], ["O", 0.5115, 0.5172, 0.9284], ["Sr", 0.4112, 0.6434, 0.8001], ["O", 0.3105, 0.2469, 0.8921], ["Ti", 0.4972, 0.5187, 0.5511], ["Ti", 0.9806, 0.283, 0.5876], ["O", 0.8678, 0.0475, 0.8099], ["Ti", 0.2436, 0.9398, 0.8298], ["Ti", 0.1079, 0.7103, 0.7967], ["O", 0.7519, 0.7092, 0.9149], ["O", 0.6276, 0.1382, 0.4283], ["O", 0.4234, 0.1698, 0.6855], ["Sr", 0.2443, 0.0028, 0.4813], ["Sr", 0.6602, 0.2308, 0.5094], ["O", 0.289, 0.9724, 0.9588], ["O", 0.1501, 0.9138, 0.5746], ["O", 0.1806, 0.5542, 0.7896], ["O", 0.5761, 0.2531, 0.6271], ["O", 0.8375, 0.5956, 0.5215], ["O", 0.8447, 0.2575, 0.5572], ["Ti", 0.5002, 0.3276, 0.6746], ["Sr", 0.7202, 0.4162, 0.6049], ["O", 0.1059, 0.6131, 0.9835], ["O", 0.532, 0.5614, 0.5998], ["O", 0.5357, 0.3054, 0.8847], ["Sr", 0.9671, 0.5032, 0.6974], ["O", 0.2265, 0.7263, 0.844], ["Ti", 0.3715, 0.023, 0.665], ["O", 0.9974, 0.6694, 0.7547], ["O", 0.1452, 0.5504, 0.6474], ["O", 0.1357, 0.332, 0.6934], ["O", 0.126, 0.1164, 0.9866], ["O", 0.478, 0.8065, 0.9634], ["O", 0.3687, 0.4122, 0.6562], ["O", 0.9676, 0.7713, 0.826], ["O", 0.6327, 0.6335, 0.989], ["O", 0.2707, 0.8091, 0.4463], ["O", 0.1957, 0.9942, 0.6675], ["Ti", 0.9933, 0.5478, 0.514], ["Ti", 0.9105, 0.923, 0.844], ["Sr", 0.3213, 0.2346, 0.7552], ["O", 0.3528, 0.8326, 0.5244], ["Ti", 0.2393, 0.6062, 0.8853], ["O", 0.3418, 0.0882, 0.6066], ["Ti", 0.684, 0.5906, 0.4957], ["O", 0.9743, 0.2601, 0.9525], ["Sr", 0.0244, 0.1498, 0.6817], ["O", 0.7667, 0.4727, 0.9572], ["O", 0.159, 0.1439, 0.5366], ["O", 0.911, 0.2207, 0.8689], ["O", 0.9981, 0.48, 0.4606], ["O", 0.2645, 0.4696, 0.9466], ["O", 0.2211, 0.24, 0.4597], ["Sr", 0.1156, 0.1145, 0.9064], ["O", 0.1753, 0.2918, 0.8139], ["O", 0.0854, 0.0041, 0.8276], ["Ti", 0.2605, 0.7171, 0.5473], ["O", 0.8767, 0.875, 0.426], ["O", 0.4499, 0.2944, 0.9632], ["O", 0.4492, 0.3324, 0.5562], ["O", 0.749, 0.8952, 0.8651], ["O", 0.2097, 0.7626, 0.6971], ["Sr", 0.7989, 0.6112, 0.8014], ["O", 0.5566, 0.5366, 0.4543], ["Ti", 0.1653, 0.0697, 0.5849], ["O", 0.0389, 0.0382, 0.452], ["Ti", 0.1981, 0.3971, 0.6473], ["O", 0.3843, 0.3832, 0.4286], ["O", 0.7693, 0.7924, 0.7494], ["O", 0.5342, 0.844, 0.8034], ["Ti", 0.8771, 0.2459, 0.8161], ["O", 0.2637, 0.7202, 0.9268], ["O", 0.9136, 0.7266, 0.6753], ["Sr", 0.4748, 0.7672, 0.4645], ["O", 0.9446, 0.787, 0.9633], ["O", 0.6198, 0.4553, 0.6732], ["O", 0.1677, 0.3116, 0.6007], ["O", 0.9229, 0.3583, 0.6322], ["O", 0.9911, 0.9437, 0.7296], ["O", 0.2032, 0.8378, 0.7782], ["Ti", 0.4031, 0.3859, 0.9186], ["O", 0.2683, 0.9474, 0.8826], ["Sr", 0.9292, 0.421, 0.9068], ["Ti", 0.2081, 0.9083, 0.7193], ["O", 0.642, 0.4486, 0.5273], ["O", 0.5549, 0.0918, 0.5584], ["O", 0.4572, 0.2908, 0.8141], ["O", 0.5136, 0.6395, 0.7278], ["Ti", 0.5934, 0.3807, 0.8338], ["O", 0.165, 0.0816, 0.7476], ["O", 0.367, 0.954, 0.7207], ["O", 0.4668, 0.9889, 0.4577], ["O", 0.797, 0.2814, 0.4533], ["Ti", 0.4712, 0.1945, 0.5882], ["O", 0.717, 0.7172, 0.4555], ["O", 0.1036, 0.5086, 0.8733], ["O", 0.3063, 0.7304, 0.5987], ["O", 0.0281, 0.4071, 0.5403], ["O", 0.3419, 0.5673, 0.5327], ["O", 0.0167, 0.1224, 0.6087], ["Ti", 0.0233, 0.0584, 0.7729], ["O", 0.954, 0.206, 0.7634], ["O", 0.1286, 0.6312, 0.4219], ["O", 0.7104, 0.4833, 0.8734], ["O", 0.5891, 0.5096, 0.7993], ["O", 0.0984, 0.6632, 0.5332], ["O", 0.7135, 0.2748, 0.8182], ["Sr", 0.389, 0.6389, 0.66], ["Ti", 0.6661, 0.562, 0.9196], ["Sr", 0.5694, 0.857, 0.7287], ["O", 0.956, 0.9397, 0.8975], ["Sr", 0.4935, 0.8764, 0.5782], ["O", 0.7575, 0.9718, 0.9548], ["Ti", 0.9118, 0.7884, 0.7248], ["Sr", 0.2466, 0.3546, 0.5272], ["O", 0.36, 0.511, 0.8681]]}, "definitions": "The barrier for holes is the channel's valence edge less the insulator's, and that for electrons is the insulator's conduction edge less the channel's. By our own rule, the glass's valence edge passes over one filled level for every 20 anions, which in oxides usually puts it 0.2 to 0.7 eV under the highest, and with nitrogen can put it further. Its conduction edge passes over up to as many empty levels that are spread over fewer than ten atoms.", "run_times": ["r²SCAN and HSE06 on the channel's crystal in our DFT code (8 atoms): 26 s on 16 vCPUs (Intel Xeon).", "melt, quench and vibrations of the glass with PET-MAD, 6 runs (104 atoms): 2,027 to 2,237 s each on 4 vCPUs (AMD EPYC).", "r²SCAN relaxation of the glass in our DFT code, 6 runs (104 atoms): 113 to 345 s each on 16 vCPUs (AMD EPYC).", "levels of the glass in our DFT code, once with HSE06 and twice with dielectric-dependent PBE0, 6 runs (104 atoms): 245 to 674 s each on 16 vCPUs (AMD EPYC, Intel Xeon).", "melt and quench of the insulator on the channel with PET-MAD, 10 runs (221 atoms): 773 to 1,249 s each on 16 vCPUs (AMD EPYC, Intel Xeon).", "r²SCAN relaxation of the stack in our DFT code, 10 runs (221 atoms): 210 to 404 s each on 16 vCPUs (AMD EPYC, Intel Xeon)."]}